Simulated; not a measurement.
{"formula": "FeGaGe", "space_group": "Fddd", "property": "vacancy", "of": {"defect": "Fe vacancy", "charge": 0}, "method": {"name": "r²SCAN supercell, relaxed in a fixed cell", "program": "dft", "known_error": "In 25 pure metals the vacancy's energy was 0.3 eV from the measured one on average and up to 1.1 eV off; no alloy or metallic compound was checked, and of magnetic compounds only two oxides, whose O vacancies were 0.3 and 0.9 eV too high."}, "notes": ["It is in an antiferromagnetic supercell of 48 atoms that repeats every 9.3 Å.", "In the compound the chemical potential of Fe is at most its element's, and wherever it is lower, the vacancy costs less by as much.", "The remaining notes are on the crystal's structure and ground state.", "r²SCAN puts the magnetic metals Cr, Fe and Co too low in energy beside many of their compounds, so one that has been made can seem unstable, most of all where that element is among its competing phases.", "r²SCAN can give a metal moments that are too large, or that the real one lacks, and can choose the wrong order."], "structure": {"origin_choice": 2, "cell": {"a": 4.835, "b": 8.602, "c": 16.556}, "sites": [["Fe", "16g", 0.125, 0.125, 0.2522], ["Ga", "16f", 0.125, 0.287, 0.125], ["Ge", "16g", 0.125, 0.125, 0.5443]], "relaxed_in": "r²SCAN", "starting_structure": "a calculated one from the Alexandria database"}, "values": {"formation_energy_with_its_atom_put_in_its_element_eV": 1.04, "the_same_with_no_atom_moved_eV": 1.24, "element_as": "ferromagnetic bcc Fe (space group Im-3m)", "change_of_net_moment_muB": 1.4}, "ground_state": {"method": "r²SCAN", "program": "dft", "energy_above_hull_meV_per_atom": 94, "magnetic_order": "antiferromagnetic"}, "notes_on_the_results": {"notes": ["Relaxing moves the nearest atoms: 2 Fe by 0.01 Å outwards; 4 Ga by 0.07 Å inwards on average; 4 Ge by 0.03 Å inwards.", "A learned potential (PET-OMat) gave DFT its first guess, and found no other low minimum by pushing the atoms around this vacancy."]}, "run_times": {"this_property": ["The learned potential PET-OMat, relaxations of a supercell with a vacancy (47 atoms, 1 defect position): 22 s on 16 vCPUs (AMD EPYC).", "r²SCAN relaxation in a fixed cell, 2 runs (24 k-points, spin-polarised): 1.8 min (48 atoms, 4 steps) and 2.2 min (47 atoms, 6 steps) on 16 vCPUs (AMD EPYC).", "r²SCAN single point, 4 runs (spin-polarised): from 18 s (12 atoms, 96 k-points) to 14 min (47 atoms, 245 k-points) on 16 vCPUs (AMD EPYC), summing to 18 min.", "Together these used 6.1 vCPU-hours.", "Its runs, timed or not, include those on the perfect crystal, but not any shared ones behind its element's energy."]}}